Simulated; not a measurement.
{"series": "elimination from an adsorbed fragment, as the site changes (reaction: GeCl₃* + H* → GeCl₂* + HCl(g); crystal: Si; face: (001)-2×1; cover of the other sites: H; site's atoms: Ge and Ge)", "what_changes": "the site", "about": "These values are gathered from the members' own records, and the series may have further members that aren't given here. A pair of members is compared in the methods that have both. The methods disagree on it if two put it in opposite orders, each by more than any stated margin, and it's otherwise too close to tell if one is within that margin. Signs are counted likewise. A percentage is null where the mean size is within the margin. Agreement between methods doesn't show that they're right.", "quantities": [{"quantity": "the largest rise on the whole way from the reactants to the products, any desorption included, in eV", "methods_and_checks": ["Plane-wave PAW DFT on slabs in VASP 6.6.1, with no zero-point terms. A learned potential proposed the structures, r²SCAN+rVV10 converged them, and any other method is a single point on those. This sort of step hasn't been checked against measurements. Where 17 of our saddles' energies from the gas were set against experiments, mostly for small molecules on silicon and metals, r²SCAN+rVV10 was off by 0.38 eV on average (70% of their mean size), and too low in 16. On the same structures the error was 0.30 eV (55%) in rev-vdW-DF2, 0.28 eV (51%) in RPBE. These checks, and any counts of repeated searches, are from calculations in our DFT code, another code. On our DFT code's structures for 81 cases, VASP's barriers and energies differed from that code's by a mean 0.016 eV in r²SCAN+rVV10 (1.4% of their mean size), by 0.009 eV or less in HSE06-D3(BJ) and RPBE (under 1%), and by 0.031 eV in rev-vdW-DF2 (3%). In the 38 quickest of 64 cases that were repeated whole, r²SCAN+rVV10's values differed by a median 0.013 eV (1%). But three of those searches ended with another path or site, and had values up to fourfold, or 1.5 eV, apart. RPBE has no dispersion term, so can put a state that dispersion binds, as it does a large adsorbed molecule, far too high. The methods' agreement is therefore also counted without it."], "members": [{"member": "at neighbouring atoms of two dimers in one row (Ge–GeCl₃ and Ge–H)", "note": "Its own record lists a doubt. Its largest rise ends at a product far above its lowest.", "r²SCAN+rVV10": 2.35, "HSE06-D3(BJ)": 2.41, "rev-vdW-DF2": 2.07, "RPBE": 1.93}, {"member": "at the two atoms of one dimer (Ge–GeCl₃ and Ge–H)", "note": "Its own record lists a doubt. One of its bonds parts where no saddle was located, so its value may be too low. Its saddle is very loose, or another motion's.", "r²SCAN+rVV10": 2.6, "HSE06-D3(BJ)": 2.59, "rev-vdW-DF2": 2.09, "RPBE": 1.96}], "agreement": {"margin": 0.03, "all methods but RPBE": {"on_each_member's_sign": {"agree": 2, "disagree": 0}, "on_each_pair's_order": {"agree": 0, "disagree": 0, "too_close_to_tell": 1}}, "all methods": {"on_each_member's_sign": {"agree": 2, "disagree": 0}, "on_each_pair's_order": {"agree": 0, "disagree": 0, "too_close_to_tell": 1}}, "HSE06-D3(BJ) against r²SCAN+rVV10": {"on_each_member's_sign": {"agree": 2, "disagree": 0}, "on_each_pair's_order": {"agree": 1, "disagree": 0}, "mean_difference": 0.025, "mean_absolute_difference_as_percent_of_the_mean_size": 1.4, "mean_absolute_difference_in_changes_between_members_as_percent_of_their_mean_size": 28.0}, "rev-vdW-DF2 against r²SCAN+rVV10": {"on_each_member's_sign": {"agree": 2, "disagree": 0}, "on_each_pair's_order": {"agree": 0, "disagree": 0, "too_close_to_tell": 1}, "mean_difference": -0.395, "mean_absolute_difference_as_percent_of_the_mean_size": 16.0, "mean_absolute_difference_in_changes_between_members_as_percent_of_their_mean_size": 92.0}, "RPBE against r²SCAN+rVV10": {"on_each_member's_sign": {"agree": 2, "disagree": 0}, "on_each_pair's_order": {"agree": 0, "disagree": 0, "too_close_to_tell": 1}, "mean_difference": -0.53, "mean_absolute_difference_as_percent_of_the_mean_size": 21.4, "mean_absolute_difference_in_changes_between_members_as_percent_of_their_mean_size": 88.0}}}]}